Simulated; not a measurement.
{"formula": "Li3Ce2US6", "space_group": "C2/m", "property": "magnetic ground state among collinear orders", "method": {"name": "r²SCAN", "program": "dft", "known_error": "On compounds of Ce, Yb and the actinides in our tests, it told rightly whether a magnet has a net moment or is an antiferromagnet in 29 of 41, and gave moments to 30 of 43 that have no magnetic order. Its competing phases and elements may have used any of our builds. Put on one zero, their energies agreed within 0.13 meV per atom in nine of ten, but about one magnetic run in fifty ended in another state."}, "notes": ["The moments are spins alone, and a site's is that within a sphere whose radius is about 0.4 of its atom's shortest bond.", "The values with spin–orbit coupling rest on a further run, with no atom moved and the spins started along c. All the others leave it out. A small change in Ce's spin doesn't show that the coupling matters little.", "r²SCAN leaves the 4f electron of trivalent Ce at the Fermi level, which can make an insulator a metal. A partly filled 4f shell has several states in r²SCAN, and a calculation can end in one that is up to 0.1 eV per atom above the lowest.", "A partly filled 5f shell has several states in r²SCAN, and a calculation can end in one that is up to 0.1 eV per atom above the lowest, with another gap and another ranking of the magnetic orders.", "The moments on uranium are the spins alone, without the orbital moment, which opposes the spin and is usually as large or larger. The real moments on uranium, and their order, may be quite different, or they may vanish.", "The fillings of the 5f orbitals in these states weren't compared, so some of the difference between them may not be a coupling of the spins.", "r²SCAN puts the filled 5f levels of uranium too high and the empty ones too low, so the real gap may be much wider than r²SCAN's.", "With spin–orbit coupling a gap in r²SCAN is usually too narrow, so it needn't be nearer the real one than the gap without.", "The moment on Ce is the spin alone, without the orbital moment, which opposes the spin and is usually larger."], "caution": "Some of these results are doubtful; see the notes after them.", "values": {"magnetic_order": "antiferromagnetic", "kind_of_order_is_decided_in_this_method": true, "net_moment_μB_per_formula_unit": 0.0, "site_moments_μB": {"Ce": [1.03, -1.03], "U": [2.49, -2.49]}, "with_spin_orbit": {"sizes_of_spin_moments_μB": {"Ce": 1.0, "U": 2.33}}, "without_it_on_the_same_k_points": {"sizes_of_spin_moments_μB": {"Ce": 1.03, "U": 2.49}}, "list_of_orders": [{"order": "parallel spins with another filling of the orbitals", "energy_meV_per_magnetic_atom": -43}, {"order": "the ground state's order (spins opposed in all of the U–U pairs at 6.63 Å, none at 7.02 Å, none at 7.06 Å and none of the Ce–U pairs at 4.07 Å)", "energy_meV_per_magnetic_atom": -43}, {"order": "spins opposed in none of the U–U pairs at 6.63 Å, all at 7.02 Å, half at 7.06 Å and 1/3 of the Ce–U pairs at 4.07 Å", "energy_meV_per_magnetic_atom": -42}, {"order": "Ce opposed to U (spins opposed in none of the U–U pairs at 6.63 Å, none at 7.02 Å, none at 7.06 Å and all of the Ce–U pairs at 4.07 Å)", "energy_meV_per_magnetic_atom": -24}, {"order": "parallel spins", "energy_meV_per_magnetic_atom": 0}]}, "structure": {"cell": {"a": 7.049, "b": 12.213, "c": 6.644, "beta": 110.66}, "sites": [["Li", "2a", 0, 0, 0], ["Li", "4g", 0, 0.3373, 0], ["Ce", "4h", 0, 0.167, 0.5], ["U", "2d", 0, 0.5, 0.5], ["S", "4i", 0.2565, 0, 0.7554], ["S", "8j", 0.2493, 0.336, 0.7563]], "relaxed_in": "r²SCAN", "starting_structure": "a calculated one from the Alexandria database"}, "ground_state": {"method": "r²SCAN", "program": "dft", "energy_above_hull_meV_per_atom": 44}, "notes_on_the_results": {"notes": ["By their coarse meshes of k-points, the list's energies can be several meV off.", "U spins are opposed in all of the U–U pairs at 6.64 Å and in none at 7.05 Å. Ce spins are parallel out to 4.07 Å, and opposed in all of the Ce–Ce pairs at 6.64 Å and in none at 7.05 Å. The spins form alternating (001) layers, 6.2 Å apart.", "This is the lowest state found from 14 collinear starts. The list's distances and energies, per Ce or U atom, are from rougher runs with fewer k-points, on the structure relaxed from parallel spins. With the two compared states relaxed and with the full k-points, this state lies 44 meV per Ce or U atom below the state that is the list's zero. The list leaves out further states, from −42 up."]}}